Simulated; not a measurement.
{"formula": "Co5Zn2SiB2", "space_group": "P4/mbm", "property": "electric field gradients and quadrupole couplings", "method": {"name": "r²SCAN", "program": "dft", "known_error": "In our tests on 74 crystals, 83 quadrupole couplings of various elements lay typically 10% from the measured ones, and within 25% four times in five, though small ones can be far off."}, "notes": ["The gradients are for atoms at rest. Vzz is the tensor's principal value of largest size. A coupling is the size of eQVzz/h, for the isotope's tabulated quadrupole moment Q (Stone, IAEA, INDC(NDS)-0833, 2021). A site's number counts its element's sites in the structure's order.", "The remaining notes are on the crystal's structure and ground state.", "r²SCAN puts the magnetic metals Cr, Fe and Co too low in energy beside many of their compounds, so one that has been made can seem unstable, most of all where that element is among its competing phases."], "caution": "Some of these results are doubtful; see the notes after them.", "values": {"sites": {"Co1": {"Vzz_1e21_V_per_m2": 1.01, "asymmetry": 0.21, "isotope": "59Co", "quadrupole_coupling_size_MHz": 10.3, "highest_NQR_line_MHz": 2.19}, "Co2": {"Vzz_1e21_V_per_m2": 1.19, "asymmetry": 0.85, "isotope": "59Co", "quadrupole_coupling_size_MHz": 12.0, "highest_NQR_line_MHz": 2.38}, "Zn": {"Vzz_1e21_V_per_m2": 2.16, "asymmetry": 0.42, "isotope": "67Zn", "quadrupole_coupling_size_MHz": 6.38, "highest_NQR_line_MHz": 1.85}, "Si": {"Vzz_1e21_V_per_m2": 2.72, "asymmetry": 0.0}, "B": {"Vzz_1e21_V_per_m2": 0.23, "asymmetry": 0.92, "Vzz_axis": "at right angles to c", "isotope": "11B", "quadrupole_coupling_size_MHz": 0.228, "highest_NQR_line_MHz": 0.129}}}, "structure": {"cell": {"a": 8.584, "c": 2.656}, "sites": [["Co", "2c", 0, 0.5, 0.5], ["Co", "8j", 0.0706, 0.2111, 0.5], ["Zn", "4g", 0.1755, 0.6755, 0], ["Si", "2a", 0, 0, 0], ["B", "4g", 0.3755, 0.8755, 0]], "relaxed_in": "r²SCAN", "starting_structure": "a calculated one from the Alexandria database"}, "ground_state": {"method": "r²SCAN", "program": "dft", "energy_above_hull_meV_per_atom": 31, "magnetic_order": "none"}, "notes_on_the_results": {"notes": ["By Löwdin's projections, B's p orbital along the axis of Vzz holds 0.99 electrons, and the two across it 0.95 each on average. These counts move charge from anions to cations, so they compare only between sites with like neighbours, and to about 0.03 electron. In our tests an imbalance of under 0.2 electron followed the gradient poorly.", "At Co1, Co2, Zn and Si, a coarser mesh of k-points may change the gradient by up to a quarter, or by 0.04 × 10²¹ V/m² where it is small.", "Where the asymmetry is near 1, Vzz's sign and axis say little."]}, "run_times": {"this_property": ["r²SCAN single point with electric field gradients (20 atoms, 936 k-points): 17 s on 16 vCPUs (AMD EPYC).", "r²SCAN single point with electric field gradients (20 atoms, 416 k-points): 36 s on 4 vCPUs (AMD EPYC).", "r²SCAN single point (20 atoms, 416 k-points): 53 s on 4 vCPUs (AMD EPYC).", "Together these used 10 vCPU-minutes."]}}